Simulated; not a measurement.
{"formula": "CuRh2O6", "space_group": "P4_2/mnm", "property": "relaxed structure and formation energy", "method": {"name": "r²SCAN+U (U = 3 eV on Cu)", "program": "dft", "known_error": "On oxides, oxysalts and halides of mono- and divalent Cu in our tests, each left out of the fit of its elements' energies, it missed measured formation enthalpies by 0.02 eV per atom on average. Its competing phases and elements may have used any of our builds. Put on one zero, their energies agreed within 0.13 meV per atom in nine of ten, but about one magnetic run in fifty ended in another state."}, "notes": ["A learned potential took the relaxation's first steps, and DFT finished it. No distortion of lower symmetry was looked for, except any that an order of spins or orbitals brings, so the crystal may be unstable against one.", "The hull is built from a list of measured and predicted phases of these elements, in the same method. Most of those were relaxed by a learned potential and then loosely by DFT, which in a few left the potential's cell as it was.", "The energies of the metals with a U, and of O₂, F₂ and Cl₂, each have a shift that is fitted to measured formation enthalpies.", "A label such as O1 counts that element's sites, in the structure's order.", "The formation energy is relative to Cu's fitted energy, fcc Rh and O₂'s fitted energy.", "Our list of phases has no other structure of this formula, so none was compared.", "Its gap is called direct or indirect in the zone of the magnetic cell, which is twice as large as the crystal's primitive cell and folds its bands.", "The calculation leaves out spin–orbit coupling, which is strong on Rh, and can change or remove the moments, and with them the order and any gap.", "r²SCAN+U can choose the wrong magnetic order, or give one to a crystal that really has none.", "Where Cu is beyond divalent, the gap and the moments can be false: r²SCAN with a U gave both to LaCuO₃, whose films are paramagnetic metals (Wang et al., arXiv:2504.07369, 2025)."], "caution": "Some of these results are doubtful; see the notes after them.", "structure": {"cell": {"a": 4.475, "c": 9.153}, "sites": [["Cu", "2a", 0, 0, 0], ["Rh", "4e", 0, 0, 0.333], ["O", "4f", 0.3078, 0.3078, 0], ["O", "8j", 0.3031, 0.3031, 0.3326]], "relaxed_in": "r²SCAN+U (U = 3 eV on Cu)", "before_relaxation": {"source": "a calculated one from the Open Quantum Materials Database", "space_group": "P4_2/mnm", "cell": {"a": 4.473, "c": 9.263}, "sites": [["Cu", "2a", 0, 0, 0], ["Rh", "4e", 0, 0, 0.3325], ["O", "4f", 0.3048, 0.3048, 0], ["O", "8j", 0.3039, 0.3039, 0.3324]]}}, "values": {"formation_energy_eV_per_atom": -0.803, "energy_above_hull_meV_per_atom": 81, "band_gap_eV": 0.1, "gap_is_direct": false, "least_direct_gap_eV": 0.18, "density_g_per_cm3": 6.62, "volume_Å3_per_atom": 10.18, "magnetic_order": "antiferromagnetic", "kind_of_order_is_decided_in_this_method": true, "net_moment_μB_per_formula_unit": 0.0, "dimensions_of_bonding": 3, "is_polar": false, "nearest_neighbours_Å": {"Rh–O": 1.92, "Cu–O": 1.95}, "neighbours": {"Cu": "6 O (2 at 1.95 and 4 at 1.97 Å) [CuO₆ octahedron, angles 78 to 102°]", "Rh": "6 O (2 at 1.92, 2 at 1.95 and 2 at 1.96 Å) [RhO₆ octahedron, angles 77 to 102°]", "O1": "1 Cu at 1.95 Å and 2 Rh at 1.95 Å", "O2": "2 Rh at 1.92 and 1.96 Å and 1 Cu at 1.97 Å"}, "shortest_distances_of_other_pairs_Å": {"Cu–Rh": 3.05, "Rh–Rh": 3.06}, "lowest_mixture_of_other_formulas": [{"formula": "RhO2", "space_group": "P4_2/mnm", "share_of_atoms": 0.667, "formation_energy_eV_per_atom": -1.055, "structure_is_from": "the Materials Project"}, {"formula": "CuO", "space_group": "C2/c", "share_of_atoms": 0.222, "formation_energy_eV_per_atom": -0.813, "structure_is_from": "the Materials Project"}, {"formula": "O2", "share_of_atoms": 0.111}], "energy_above_that_mixture_meV_per_atom": 81}, "notes_on_the_results": {"notes": ["Through its 6 O, Cu shares edges with 2 Rh, and corners with 8 Rh. Through its 6 O, Rh shares edges with 1 Cu and 1 Rh, and corners with 4 Cu and 4 Rh (Rh–O–Rh 130°).", "In its magnetic order, a distortion strains the crystal by up to 1.0% and shifts atoms by up to 0.07 Å, which is averaged out in the structure that is given.", "Occupations of the d shells' natural orbitals, out of 1 for each spin, with U = 3 eV on Cu: Cu, majority 0.99 × 3, 0.98, 0.97 and minority 0.99 × 3, 0.62, 0.54.", "The electrons with a U may settle in several states, and this is the lowest that a search found in this cell.", "The crystal has moments on Rh, which has no U, and in our tests on such compounds so narrow a gap in r²SCAN+U was typically a seventh of HSE06's."]}, "run_times": {"relaxation_and_ground_state": ["The learned potential PET-MAD, first guess at the structure, which DFT may not use (18 atoms): 12 s on 4 vCPUs (AMD EPYC).", "r²SCAN+U single point, 21 runs: from 13 s (18 atoms, 75 k-points, spin-polarised) to 56 s (36 atoms, 12 k-points, spin-polarised, light settings) on 4 vCPUs, summing to 9.5 min.", "r²SCAN+U single point, 11 runs (spin-polarised): from 10 s (18 atoms, 486 k-points) to 82 s (36 atoms, 72 k-points, light settings) on 16 vCPUs, summing to 5.5 min.", "r²SCAN+U search for the lowest filling of the orbitals, 3 runs (spin-polarised, light settings): from 26 s (18 atoms, 16 k-points) to 78 s (36 atoms, 8 k-points) on 4 vCPUs (Intel Xeon), summing to 2.7 min.", "r²SCAN+U relaxation, 4 runs (spin-polarised): from 16 s (18 atoms, 196 k-points, 6 steps) to 1.9 min (36 atoms, 108 k-points, 8 steps) on 16 vCPUs (Intel Xeon), summing to 4.9 min.", "r²SCAN+U single point, 3 runs (18 atoms, 144 k-points, spin-polarised, light settings): 2.9 to 4.7 min each on 4 vCPUs (Intel Xeon), summing to 12 min.", "r²SCAN+U single point, 7 runs (spin-polarised, light settings): from 72 s (18 atoms, 144 k-points) to 7.4 min (36 atoms, 72 k-points) on 16 vCPUs, summing to 18 min.", "r²SCAN+U single point, with its SCF unconverged, 6 runs (18 atoms, 144 k-points, spin-polarised, light settings): 4.1 to 10 min each on 4 vCPUs, summing to 41 min.", "r²SCAN+U single point with band energies, 4 runs (36 atoms, 256 k-points, spin-polarised): from 83 s (bands at 6 k-points) to 4.3 min (bands at 93 k-points) on 16 vCPUs (Intel Xeon), summing to 11 min.", "Together these used 15 vCPU-hours."]}}